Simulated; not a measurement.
{"formula": "Sr5Cr3O12Cl", "space_group": "P6_3", "property": "magnetic ground state among collinear orders", "method": {"name": "r²SCAN+U (U = 1 eV on Cr)", "program": "dft", "known_error": "On oxides and halides with a U in our tests, it told rightly whether a magnet has a net moment or is an antiferromagnet in 158 of 184, missed measured ordered moments by 0.3 μB on average, and gave an order to 10 of 11 that really have none. Its competing phases and elements may have used any of our builds. Put on one zero, their energies agreed within 0.13 meV per atom in nine of ten, but about one magnetic run in fifty ended in another state."}, "notes": ["The moments are spins alone, and a site's is that within a sphere whose radius is about 0.4 of its atom's shortest bond."], "caution": "Some of these results are doubtful; see the notes after them.", "structure": {"cell": {"a": 10.128, "c": 7.32}, "sites": [["Sr", "2b", "1/3", "2/3", 0.0023], ["Sr", "2b", "1/3", "2/3", 0.5], ["Sr", "6c", 0.0032, 0.2537, 0.2502], ["Cr", "6c", 0.0324, 0.4058, 0.7489], ["Cl", "2a", 0, 0, 0.0066], ["O", "6c", 0.094, 0.3527, 0.9349], ["O", "6c", 0.0985, 0.3588, 0.5626], ["O", "6c", 0.1297, 0.6001, 0.7516], ["O", "6c", 0.1612, 0.6821, 0.2508]], "relaxed_in": "r²SCAN+U (U = 1 eV on Cr)", "starting_structure": "a measured one from the Crystallography Open Database"}, "values": {"magnetic_order": "ferromagnetic", "kind_of_order_is_decided_in_this_method": false, "net_moment_μB_per_formula_unit": 3.0, "magnetisation_T": 0.11, "site_moments_μB": {"Cr": 0.77}, "list_of_orders": [{"order": "parallel spins", "energy_meV_per_magnetic_atom": 0}, {"order": "spins opposed in 2/3 of the Cr–Cr pairs at 4.33 Å, 2/3 at 4.97 Å and none at 5.39 Å", "energy_meV_per_magnetic_atom": 0.7}, {"order": "spins opposed in 1/3 of the Cr–Cr pairs at 4.33 Å, 1/3 at 4.97 Å and 1/3 at 5.39 Å", "energy_meV_per_magnetic_atom": 0.7}, {"order": "spins opposed in half of the Cr–Cr pairs at 4.33 Å, 2/3 at 4.97 Å and half at 5.39 Å", "energy_meV_per_magnetic_atom": 0.8}, {"order": "spins opposed in all of the Cr–Cr pairs at 4.33 Å, 2/3 at 4.97 Å and 1/3 at 5.39 Å", "energy_meV_per_magnetic_atom": 1.0}]}, "ground_state": {"method": "r²SCAN+U", "program": "dft", "energy_above_hull_meV_per_atom": 0}, "notes_on_the_results": {"notes": ["By their coarse meshes of k-points, the list's energies can be several meV off.", "The magnetic order is undecided, since the lowest states are too close to rank with confidence. One of them has a net moment of 2.0 μB per formula unit, and the values are for another.", "This is the lowest state found from 14 collinear starts. The list's distances and energies, per Cr, are from rougher runs with fewer k-points, on the structure relaxed from parallel spins. With the two compared states relaxed and with the full k-points, the best other state (spins opposed in 1/3 of the pairs at 4.33 Å, 1/3 at 4.97 Å and 1/3 at 5.39 Å) lies 0.7 meV per Cr higher. In the rougher runs, an opposed order at +1.2 meV per Cr has a gap in r²SCAN+U that is 0.17 eV wider than parallel spins'. The list leaves out further states, from +0.9 up.", "The electrons with a U may settle in several states, and this is the lowest that a search found in this cell.", "In our tests on oxides of tetravalent or pentavalent Cr, so narrow a gap in r²SCAN with a U was typically a quarter of HSE06's. So it may be several times too narrow, though the only one that we could set against measurement was too wide."]}}